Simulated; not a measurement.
{"formula": "C3H15Cl3MnNO3P", "space_group": "P2_1", "property": "band gap and magnetic moments under pressure", "method": {"name": "r²SCAN+rVV10, from cells of slightly less and more volume with the shape and atoms relaxed, at 0 K", "program": "dft", "known_error": "In our tests of r²SCAN on nine mostly stiff crystals without moments, the gap's dE/d ln V was on average 1.0 eV from the measured one and its dE/dP 7 meV per GPa, though a soft crystal's error per GPa can be many times that, and those tests say nothing of a magnet's slopes."}, "notes": ["Its molecules, chains or layers are only weakly bound to one another, so the modulus, and any slope per GPa, is rough.", "The remaining notes are on the crystal's structure and ground state.", "Without a U, the gap in r²SCAN+rVV10 of a compound with moments on an open d shell can be several times too narrow.", "r²SCAN+rVV10 can choose the wrong magnetic order, or give one to a crystal that really has none."], "caution": "The crystal's structure or ground state is in some doubt; see the notes after the results.", "values": {"gap_slope_with_pressure_meV_per_GPa": 60.0, "gap_slope_with_log_volume_eV": -1.24, "least_direct_gap_slope_with_log_volume_eV": -1.2, "log_moment_slope_with_log_volume": 0.0, "hydrostatic_bulk_modulus_GPa": 20.7}, "structure": {"cell": {"a": 6.244, "b": 10.525, "c": 8.45, "beta": 98.76}, "sites": [["N", "2a", 0.1025, -0.0058, 0.4035], ["H", "2a", 0.0014, 0.9843, 0.2957], ["H", "2a", 0.024, 0.0483, 0.4793], ["H", "2a", 0.1251, 0.9027, 0.4479], ["H", "2a", 0.1165, 0.2971, 0.4461], ["H", "2a", 0.1903, 0.8929, -0.0057], ["H", "2a", 0.2152, 0.4053, 0.3104], ["H", "2a", 0.2392, 0.4922, 0.0096], ["H", "2a", 0.3601, 0.8335, 0.1255], ["H", "2a", 0.3332, 0.6957, 0.7217], ["H", "2a", 0.3984, 0.3291, 0.4666], ["H", "2a", 0.3942, 0.5508, 0.1527], ["H", "2a", 0.4055, 0.977, 0.3274], ["H", "2a", 0.4042, 0.0739, 0.4995], ["H", "2a", 0.4563, 0.6295, 0.9087], ["H", "2a", 0.4619, 0.7964, 0.8756], ["Mn", "2a", 0.0089, 0.1854, 0.8687], ["C", "2a", 0.2499, 0.3188, 0.3808], ["C", "2a", 0.3151, 0.049, 0.3824], ["C", "2a", 0.4675, 0.7033, 0.8202], ["P", "2a", 0.2814, 0.1883, 0.2519], ["O", "2a", 0.089, 0.1684, 0.1222], ["O", "2a", 0.2043, 0.8471, 0.0962], ["O", "2a", 0.2419, 0.546, 0.1045], ["Cl", "2a", 0.1898, 0.6956, 0.4193], ["Cl", "2a", 0.2537, 0.0158, 0.7949], ["Cl", "2a", 0.2832, 0.3585, 0.8253]], "relaxed_in": "r²SCAN+rVV10", "starting_structure": "a measured one from the Crystallography Open Database"}, "ground_state": {"method": "r²SCAN+rVV10", "program": "dft", "energy_above_hull_meV_per_atom": 58, "band_gap_eV": 3.83, "magnetic_order": "ferromagnetic", "kind_of_order_is_decided_in_this_method": false}, "notes_on_the_results": {"notes": ["With 2% less and more volume (steps of 0.02 in ln V), and the shape and atoms relaxed, in the same magnetic order, the pressure changes by +0.44 and −0.39 GPa, which is a bulk modulus of 20.7 GPa. Each 1% of volume changes a by 0.36%, b by 0.35% and c by 0.31%, and the angles too.", "The r²SCAN+rVV10 gap changes by +25 meV when squeezed and by −24 meV when stretched, so dE/d ln V is −1.24 eV and dE/dP is 60.0 meV per GPa.", "The least direct gap changes by +24 meV when squeezed and by −24 meV when stretched, so its dE/d ln V is −1.20 eV and its dE/dP is 57.8 meV per GPa.", "The integral of the spin density's size, which is 0.19 μB per atom, changes by 0.00% when squeezed and by 0.00% when stretched, so d ln m/d ln V is 0.00. The net moment doesn't change.", "The remaining notes are on the crystal's structure and ground state.", "The magnetic order is undecided, since the lowest states are too close to rank with confidence.", "The gap depends on the order: in r²SCAN+rVV10 and on the same k-points, another state, with opposed spins and no net moment, has a gap that is 0.12 eV wider."]}, "run_times": {"this_property": ["r²SCAN+rVV10 relaxation in a fixed cell, 9 runs (54 atoms, 72 k-points, spin-polarised): from 80 s (2 steps) to 4.0 min (7 steps) on 16 vCPUs (Intel Xeon), summing to 24 min.", "r²SCAN+rVV10 single point with band energies, 3 runs (54 atoms, 72 k-points, spin-polarised): from 76 s (bands at 39 k-points) to 1.8 min (bands at 72 k-points) on 16 vCPUs (Intel Xeon), summing to 4.9 min.", "Together these used 7.7 vCPU-hours."]}}